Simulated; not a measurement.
{"formula": "Ca2PdAu3", "space_group": "Pmm2", "property": "Mössbauer parameters", "of": {"nucleus": "197Au"}, "method": {"name": "r²SCAN", "program": "dft", "known_error": "Those of linear gold(I) were 11 to 38% too small, and those of square-planar gold(III) up to 1.9 mm/s off, most of all where the measured one is near zero."}, "notes": ["Spin–orbit coupling is left out, which can move the gradients at and beside Au. In our tests it moved some heavy elements' by next to nothing, and Bi's in Bi₂Se₃ by over half.", "The line was fitted to shifts from −1.47 to +2.45 mm/s, so one outside that range may be further off."], "structure": {"cell": {"a": 3.561, "b": 4.61, "c": 8.079}, "sites": [["Ca", "1a", 0, 0, 0], ["Ca", "1b", 0, 0.5, 0.4856], ["Pd", "1c", 0.5, 0, 0.3245], ["Au", "1c", 0.5, 0, 0.6517], ["Au", "1d", 0.5, 0.5, 0.162], ["Au", "1d", 0.5, 0.5, 0.8272]], "relaxed_in": "r²SCAN", "starting_structure": "a calculated one from the Alexandria database"}, "values": {"sites": {"Au1": {"isomer_shift_mm_per_s": null, "quadrupole_splitting_mm_per_s": 2.36, "Vzz_1e21_V_per_m2": 22.1, "asymmetry": 0.16, "Vzz_axis": "along a"}, "Au2": {"isomer_shift_mm_per_s": null, "quadrupole_splitting_mm_per_s": 2.48, "Vzz_1e21_V_per_m2": 23.4, "asymmetry": 0.01, "Vzz_axis": "along a"}, "Au3": {"isomer_shift_mm_per_s": null, "quadrupole_splitting_mm_per_s": 2.44, "Vzz_1e21_V_per_m2": 23.0, "asymmetry": 0.11, "Vzz_axis": "along a"}}}, "ground_state": {"method": "r²SCAN", "program": "dft", "energy_above_hull_meV_per_atom": 55, "magnetic_order": "none"}, "notes_on_the_results": {"notes": ["The parameters are for atoms at rest. Velocities are for the γ ray of 77.3 keV. The splitting has the sign of eQVzz, for the ground level's tabulated quadrupole moment Q of +547 mb (Stone, IAEA, INDC(NDS)-0833, 2021). A site's number counts its element's sites in the structure's order.", "At Au1 the isomer shift comes out as +4.77 mm/s.", "At Au2 the isomer shift comes out as +5.20 mm/s.", "At Au3 the isomer shift comes out as +4.78 mm/s.", "By Löwdin's projections in the DFT code, Au1's d orbitals hold 9.75 electrons, and dxy + dx²−y² − (dxz + dyz)/2 − dz² is −0.04, with z along the axis of Vzz; Au2's d orbitals hold 9.73 electrons, and dxy + dx²−y² − (dxz + dyz)/2 − dz² is −0.04, with z along the axis of Vzz; Au3's d orbitals hold 9.75 electrons, and dxy + dx²−y² − (dxz + dyz)/2 − dz² is −0.04, with z along the axis of Vzz. These counts move charge from anions to cations, so they compare only between sites with like neighbours, and to about 0.03 electron. A positive imbalance makes Vzz more positive, but uneven p orbitals, which aren't counted, often outweigh it.", "The isomer shift is against a source in Pt, from the density at the nucleus by a straight line that is fitted to the measured shifts of 12 sites. It misses those by nearly a fifth of their range, so the shift isn't given as a value."]}, "run_times": {"this_property": ["r²SCAN single point with electric field gradients (6 atoms, 2,912 k-points): 3.1 min on 4 vCPUs (Intel Xeon).", "r²SCAN single point with electric field gradients on a coarser k-mesh as a check (6 atoms, 1,404 k-points): 40 s on 4 vCPUs (Intel Xeon).", "r²SCAN single point (6 atoms, 640 k-points): 45 s on 4 vCPUs (AMD EPYC).", "Together these used 18 vCPU-minutes."]}}